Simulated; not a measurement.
{"formula": "K2AgAuO4", "space_group": "Amm2", "property": "spin–orbit splittings at the band edges", "method": {"name": "r²SCAN with spin–orbit coupling", "program": "dft", "known_error": "In our tests on 11 semiconductors with no atom heavier than tellurium, r²SCAN's split-off energies were typically 5% under the measured ones (in Carrier and Wei, arXiv:cond-mat/0403409), while its gaps are usually too narrow, and its spin splittings have had only one test against measurement (Sakano et al., arXiv:1205.3005)."}, "notes": ["The bands, and so the gap, were made self-consistent with spin–orbit coupling, with no atom moved.", "Coordinates of k are in the reciprocal axes of the conventional cell.", "The remaining notes are on the crystal's structure and ground state.", "r²SCAN puts Cu's and Ag's filled d levels too high, so such a compound's gap is typically 0.8 to 1.5 eV too narrow, and can close."], "caution": "Some of these results are doubtful; see the notes after them.", "structure": {"cell": {"a": 5.957, "b": 4.199, "c": 12.068}, "sites": [["K", "2a", 0, 0, 0], ["K", "2b", 0.5, 0, 0.4152], ["Ag", "2a", 0, 0, 0.7109], ["Au", "2b", 0.5, 0, 0.7051], ["O", "4c", 0.2428, 0, 0.597], ["O", "4c", 0.2544, 0, 0.8192]], "relaxed_in": "r²SCAN", "starting_structure": "a calculated one from the Open Quantum Materials Database"}, "values": {"r²SCAN_gap_without_the_coupling_eV": 1.03, "r²SCAN_gap_with_the_coupling_eV": 0.98, "valence_top_at": "near k = (0.02, 0, 0.01)", "conduction_bottom_at": "zone-boundary point k = (0.5, 0, 1)", "valence_spin_splitting_meV": 8, "valence_spin_splitting_coefficient_α_eV_Å": 0.15, "conduction_spin_splitting_meV": 0, "conduction_spin_splitting_coefficient_α_eV_Å": "under 0.05"}, "ground_state": {"method": "r²SCAN", "program": "dft", "energy_above_hull_meV_per_atom": 12, "magnetic_order": "none"}, "notes_on_the_results": {"notes": ["r²SCAN's gap with the coupling, 0.98 eV, is well under HSE06's with spin–orbit coupling, 2.25, which can make the spin splittings many times too large.", "Without the coupling, neither edge is a threefold level that lies clear of the other bands, so no split-off energy is given.", "Spins at the valence edge: the band's two branches lie 7.8 meV apart. The edge lies 0.027 Å⁻¹ from Γ, where time reversal makes them meet, and 1.9 meV higher than the band there. Near Γ they part by 2αk, with a linear coefficient α of 0.15 eV Å along [1 0 0] and next to nothing across it. The spins keep mostly to one axis, along [0 1 0]. Their component along it makes up 100% of their squared length, with each direction of k weighted by its splitting squared. Rashba's pattern makes up 50% of the spins' squared length, with the same weights.", "Spins at the conduction edge: the band's two branches lie within 1 meV of each other. Near the zone-boundary point k = (0.5, 0, 1) they have no splitting that is linear in k, or one with a coefficient under 0.05 eV Å."]}, "run_times": {"this_property": ["r²SCAN+SOC single point with band energies (8 atoms, 72 k-points, with a search for the band edges over many further k-points): 20 s on 16 vCPUs (AMD EPYC)."]}}